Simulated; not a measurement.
{"formula": "Mn2V3Sb(PO4)6", "space_group": "P1", "property": "orbital make-up of the electronic states", "method": {"name": "r²SCAN+U (U = 1.7 eV on Mn and 1 eV on V), with Löwdin's projections of the states", "program": "our DFT code", "known_error": "In our tests on eleven compounds of Cr to Ni, VASP's U, which acts on other orbitals than our DFT code's, gave the d states 1 to 9 points more of the valence edge, in one made the lowest empty state another band's, and moved the d states' centre up by up to 0.4 eV and the anion's p down by up to 0.6 in the five where those were compared, while another choice of orbitals often changes a share by 10 to 60% of itself."}, "notes": ["Our DFT code projects the states on free atoms' orbitals, made orthogonal by Löwdin's method, and our own script averages over energy, so counts and shares are approximate.", "A shell's centre is the mean energy of the middle 80% of its filled states, over all its element's atoms, and its marks are the means around their 10% and 90% points. Its count includes its share of the bonds, so a formally empty shell has one too.", "Energies are from the valence-band top, and states are counted down to −12 eV, or −17 for Sb 5s. A shell may have gaps between its marks, so its centre is a mean and needn't be a level. Weight in a distant band can pull a mark far out, and the centre too.", "The U lowers the filled states of the shell that it acts on and raises the empty ones, so these figures depend on its size.", "The shares of the highest filled and the lowest empty state are means over any states that are degenerate with them. Those within 0.3 eV can differ, since a flatter band nearby can outweigh that state.", "The rest of the states lies in shells that aren't named, such as most elements' outer s, or in no orbital, as between the atoms. Most metals' empty p shells aren't projected on, so their neighbours' counts and shares take in part of that weight.", "These states are calculated without spin–orbit coupling, which would split Sb 5p.", "The remaining notes are on the crystal's structure and ground state.", "In our tests on oxides, the gap in r²SCAN with a U missed measured ones by 0.5 eV on average, and was about as often too wide as too narrow.", "r²SCAN+U can choose the wrong magnetic order, or give one to a crystal that really has none.", "With a U, an order of the d orbitals can distort a crystal far more than it really does."], "caution": "Some of these results are doubtful; see the notes after them.", "structure": {"cell": {"a": 8.571, "b": 8.586, "c": 8.588, "alpha": 60.04, "beta": 60.19, "gamma": 89.8}, "sites": [["Mn", "1a", 0, 0, 0], ["Mn", "1a", 0.483, 0.4916, 0.0143], ["V", "1a", 0.071, 0.3556, 0.2843], ["V", "1a", 0.4285, 0.1399, 0.7161], ["V", "1a", 0.5761, 0.8577, 0.2842], ["Sb", "1a", 0.9311, 0.642, 0.713], ["P", "1a", 0.2532, 0.0406, 0.2043], ["P", "1a", 0.254, 0.4547, 0.5008], ["P", "1a", 0.2571, 0.7538, 0.7874], ["P", "1a", 0.7513, 0.5392, 0.4979], ["P", "1a", 0.752, 0.9597, 0.7907], ["P", "1a", 0.7537, 0.2492, 0.2076], ["O", "1a", 0.064, 0.4869, 0.6286], ["O", "1a", 0.0671, 0.8802, 0.4269], ["O", "1a", 0.0688, 0.6922, 0.8143], ["O", "1a", 0.2295, 0.0535, 0.0336], ["O", "1a", 0.2344, 0.2609, 0.6805], ["O", "1a", 0.2341, 0.9126, 0.8235], ["O", "1a", 0.2613, 0.2303, 0.1825], ["O", "1a", 0.2616, 0.4395, 0.3259], ["O", "1a", 0.2689, 0.5877, 0.9652], ["O", "1a", 0.4244, 0.6132, 0.3891], ["O", "1a", 0.429, 0.9986, 0.187], ["O", "1a", 0.4302, 0.8172, 0.5678], ["O", "1a", 0.5678, 0.9864, 0.8176], ["O", "1a", 0.5705, 0.3806, 0.6291], ["O", "1a", 0.5739, 0.1991, 0.4154], ["O", "1a", 0.7393, 0.5602, 0.6782], ["O", "1a", 0.7387, 0.7585, 0.8225], ["O", "1a", 0.7396, 0.4179, 0.0197], ["O", "1a", 0.7637, 0.7349, 0.3272], ["O", "1a", 0.7658, 0.9351, 0.9731], ["O", "1a", 0.7717, 0.0926, 0.1679], ["O", "1a", 0.9293, 0.1105, 0.5743], ["O", "1a", 0.933, 0.5041, 0.381], ["O", "1a", 0.9357, 0.3197, 0.1752]], "relaxed_in": "r²SCAN+U (U = 1.7 eV on Mn and 1 eV on V)", "starting_structure": "a calculated one from the Materials Project"}, "values": {"filled_shells": {"Mn 3d": {"electrons_per_atom": 5.1, "centre_eV": -3.37, "lower_mark_eV": -5.7, "upper_mark_eV": -1.6}, "V 3d": {"electrons_per_atom": 3.0, "centre_eV": -2.39, "lower_mark_eV": -7.3, "upper_mark_eV": -0.1}, "Sb 5s": {"electrons_per_atom": 0.7, "centre_eV": -12.15, "lower_mark_eV": -13.0, "upper_mark_eV": -6.4}, "Sb 5p": {"electrons_per_atom": 1.1, "centre_eV": -8.89, "lower_mark_eV": -10.8, "upper_mark_eV": -5.0}, "P 3p": {"electrons_per_atom": 1.0, "centre_eV": -6.87, "lower_mark_eV": -8.7, "upper_mark_eV": -4.0}, "O 2p": {"electrons_per_atom": 5.0, "centre_eV": -4.72, "lower_mark_eV": -8.3, "upper_mark_eV": -2.3}}, "shares_within_0.3_eV_of_the_valence_band_top_percent": {"V 3d": 74, "O 2p": 21, "P 3p": 1, "the rest": 3}, "shares_within_0.3_eV_of_the_conduction_band_bottom_percent": {"V 3d": 85, "O 2p": 11, "P 3p": 2, "the rest": 2}, "shares_of_the_highest_filled_state_percent": {"V 3d": 71, "O 2p": 25, "P 3p": 1, "Mn 3d": 1, "the rest": 2}, "shares_of_the_lowest_empty_state_percent": {"V 3d": 83, "O 2p": 10, "P 3p": 2, "Sb 5s": 2, "the rest": 3}, "other_spins_edge_below_the_valence_band_top_eV": 0.07, "other_spins_edge_above_the_conduction_band_bottom_eV": 0.11, "top_and_bottom_have_opposite_spins": false}, "ground_state": {"method": "r²SCAN+U", "program": "our DFT code", "energy_above_hull_meV_per_atom": 15, "magnetic_order": "ferrimagnetic", "kind_of_order_is_decided_in_this_method": false}, "notes_on_the_results": {"notes": ["What a shell has below the lowest energy that is counted, as in the 2s bands of N, O and F, is left out, so its count can be short. That limit may run through a band here, so the marks and centres of Sb 5p may depend on it.", "The remaining notes are on the crystal's structure and ground state.", "The crystal's structure is within 0.1 Å of space group R3.", "The crystal's relaxation began in space group R3 with 36 atoms in the primitive cell, and didn't keep that symmetry.", "The magnetic order is undecided, since the lowest states are too close to rank with confidence.", "The electrons with a U may settle in several states, and this is the lowest that a search found in this cell."]}, "run_times": {"this_property": ["Our DFT code, r²SCAN+U single point with density of states (36 atoms, 4×4×4 k-mesh, 576-point k-mesh for the density of states, spin-polarised): 9.6 min on 16 vCPUs (AMD EPYC)."]}}